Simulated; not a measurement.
{"formula": "C14H12MnN2O6", "space_group": "P2_1/c", "property": "relaxed structure and formation energy", "method": {"name": "r²SCAN+rVV10", "program": "dft", "known_error": "On molecular and organic crystals with hydrogen in our tests, none with a Hubbard U, it put 14 formation energies 0.1 eV per atom below their measured enthalpies, and made volumes 5% too small, on average. Its competing phases and elements may have used one too. Put on one zero, their energies agreed within 0.13 meV per atom in nine of ten, but about one magnetic run in fifty ended in another state."}, "notes": ["The hull is built from a list of measured and predicted phases of these elements, in the same method. Most of those were relaxed by a learned potential and then loosely by DFT, which in a few left the potential's cell as it was.", "In our tests the cohesive energies of 22 transition metals missed by 0.4 eV per atom on average, and a compound carries its elements' errors in proportion.", "The formation energy leaves out zero-point energy, which matters with so much hydrogen.", "An organic compound can lie far above the hull and still keep, since its bonds change only over high barriers.", "The groups are judged by their atoms' distances, and leave out bonds to metals.", "A label such as H1 counts that element's sites, in the structure's order.", "The formation energy is relative to N₂ molecules, H₂ molecules, antiferromagnetic δ-Mn (lower in r²SCAN+rVV10 than its usual form), graphite and O₂ molecules.", "Our list of phases has no other structure of this formula, so none was compared.", "Without a U, the gap in r²SCAN+rVV10 of a compound with moments on an open d shell can be several times too narrow.", "r²SCAN+rVV10 can choose the wrong magnetic order, or give one to a crystal that really has none."], "structure": {"cell": {"a": 14.626, "b": 6.685, "c": 7.102, "beta": 89.34}, "sites": [["N", "4e", 0.491, 0.0857, 0.9685], ["H", "4e", 0.0322, 0.639, 0.89], ["H", "4e", 0.0779, 0.623, 0.0866], ["H", "4e", 0.2034, 0.6329, 0.3066], ["H", "4e", 0.2608, 0.0048, 0.2912], ["H", "4e", 0.3634, 0.7018, 0.4037], ["H", "4e", 0.4214, 0.0744, 0.3957], ["Mn", "2a", 0, 0, 0], ["C", "4e", 0.1282, 0.2268, 0.7322], ["C", "4e", 0.2232, 0.1857, 0.7919], ["C", "4e", 0.2517, 0.5116, 0.3237], ["C", "4e", 0.2841, 0.1561, 0.317], ["C", "4e", 0.34, 0.5506, 0.3791], ["C", "4e", 0.3727, 0.1943, 0.3738], ["C", "4e", 0.4006, 0.109, 0.9068], ["O", "4e", 0.0688, 0.714, 0.9806], ["O", "4e", 0.0698, 0.083, 0.743], ["O", "4e", 0.1077, 0.1019, 0.1748]], "relaxed_in": "r²SCAN+rVV10", "before_relaxation": {"source": "a measured one from the Crystallography Open Database", "space_group": "P2_1/c", "cell": {"a": 14.926, "b": 6.54, "c": 7.356, "beta": 91.63}, "sites": [["N", "4e", 0.4902, 0.0886, 0.9774], ["H", "4e", 0.0482, 0.6341, 0.9069], ["H", "4e", 0.0645, 0.646, 0.0933], ["H", "4e", 0.2112, 0.6121, 0.324], ["H", "4e", 0.2652, 0.0137, 0.3087], ["H", "4e", 0.3579, 0.6801, 0.4114], ["H", "4e", 0.4119, 0.0798, 0.4028], ["Mn", "2a", 0, 0, 0], ["C", "4e", 0.1282, 0.2356, 0.7485], ["C", "4e", 0.2236, 0.1944, 0.8077], ["C", "4e", 0.2517, 0.505, 0.3391], ["C", "4e", 0.2836, 0.1475, 0.3307], ["C", "4e", 0.3391, 0.546, 0.3925], ["C", "4e", 0.3715, 0.187, 0.3866], ["C", "4e", 0.3988, 0.1146, 0.9178], ["O", "4e", 0.0703, 0.7073, 0.9924], ["O", "4e", 0.0722, 0.0902, 0.7616], ["O", "4e", 0.1081, 0.0918, 0.1874]]}}, "values": {"formation_energy_eV_per_atom": -0.413, "energy_above_hull_meV_per_atom": 212, "cohesive_energy_eV_per_atom": 5.16, "band_gap_eV": 0.98, "gap_is_direct": false, "least_direct_gap_eV": 1.01, "density_g_per_cm3": 1.72, "volume_Å3_per_atom": 9.92, "magnetic_order": "antiferromagnetic", "kind_of_order_is_decided_in_this_method": true, "net_moment_μB_per_formula_unit": 0.0, "covalent_groups_of_non_metals_per_formula_unit": {"C14H8N2O4": 1, "H2O": 2}, "dimensions_of_bonding": 3, "is_polar": false, "nearest_neighbours_Å": {"H–O": 0.98, "H–C": 1.08, "C–O": 1.25, "N–N": 1.26, "C–C": 1.38, "Mn–O": 2.13}, "neighbours": {"N": "1 N at 1.26 Å and 1 C at 1.41 Å (N–N–C 114°)", "H1 and H2": "1 O at 0.98 Å, facing 1 O at 1.77 to 1.81 Å (O–H···O 155 to 163°)", "H3, H4, H5 and H6": "1 C at 1.08 Å", "Mn": "6 O (2 at 2.13, 2 at 2.15 and 2 at 2.16 Å) [MnO₆ octahedron, angles 86 to 94°]", "C1": "2 O at 1.25 and 1.29 Å (123° apart) and 1 C at 1.48 Å", "C2": "3 C (2 at 1.40 and 1 at 1.48 Å)", "C3, C4, C5 and C6": "1 H at 1.08 Å and 2 C at 1.38 to 1.40 Å (C–C–C 119 to 120°)", "C7": "2 C at 1.40 Å and 1 N at 1.41 Å", "O1": "2 H at 0.98 Å (106° apart) and 1 Mn at 2.16 Å", "O2 and O3": "1 C at 1.25 to 1.29 Å and 1 Mn at 2.13 to 2.15 Å (C–O–Mn 123 to 132°)"}, "lowest_mixture_of_other_formulas": [{"formula": "C", "share_of_atoms": 0.379}, {"formula": "(NH4)2CO3·H2O", "space_group": "Pnma", "share_of_atoms": 0.364, "formation_energy_eV_per_atom": -0.855, "structure_is_from": "OQMD"}, {"formula": "MnO(OH)", "space_group": "P2_1/c", "share_of_atoms": 0.114, "formation_energy_eV_per_atom": -1.754, "structure_is_from": "the Materials Project"}, {"formula": "NH3·H2O", "space_group": "Pbca", "share_of_atoms": 0.1, "formation_energy_eV_per_atom": -0.675}, {"formula": "H2O", "space_group": "R-3", "share_of_atoms": 0.043, "formation_energy_eV_per_atom": -1.067, "structure_is_from": "the Materials Project"}], "energy_above_that_mixture_meV_per_atom": 212}, "measured": ["Measured at 296 K: a = 14.926 Å, b = 6.540 Å, c = 7.356 Å and β = 91.63° (Luo et al., Inorganica Chimica Acta, 2020; COD 1564187). The relaxed volume is 3.3% smaller. In the measured cell, the relaxed fractional coordinates put every atom but H within 0.15 Å of its measured place, and every H within 0.27 Å. A measured place of H is often rough, above all where it was found with X-rays, which hardly see H and put it too near the atom that it is bonded to."], "notes_on_the_results": {"notes": ["DFT reaches this structure both by itself and after a learned potential has taken the relaxation's first steps. No distortion of lower symmetry was looked for, except any that an order of spins or orbitals brings, so the crystal may be unstable against one.", "The band gap is indirect, from the zone-boundary point k = (0, 0.5, 0) to Γ. The least direct gap lies at Γ. Here k is in the reciprocal axes of the conventional cell."]}, "run_times": {"relaxation_and_ground_state": ["The learned potential PET-OMat, first guess at the structure, which DFT may not use (70 atoms): 17 s on 4 vCPUs (Intel Xeon).", "r²SCAN+rVV10 single point, 19 runs (spin-polarised): from 18 s (70 atoms, 32 k-points, light settings) to 99 s (140 atoms, 12 k-points, light settings) on 16 vCPUs, summing to 13 min.", "r²SCAN+rVV10 relaxation, 4 runs (70 atoms, spin-polarised): from 27 s (18 k-points, 2 steps) to 86 s (24 k-points, 12 steps) on 16 vCPUs (AMD EPYC), summing to 3.0 min.", "r²SCAN+rVV10 single point with band energies, 2 runs (70 atoms, 60 k-points, spin-polarised): 85 s (bands at 40 k-points) and 2.0 min (bands at 107 k-points) on 16 vCPUs (AMD EPYC).", "Together these used 5.3 vCPU-hours."]}}